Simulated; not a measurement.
{"formula": "CdSe", "space_group": "F-43m", "property": "effective masses", "method": {"name": "r²SCAN+rVV10 without spin–orbit coupling or phonons, as the bare bands' conductivity masses, averaged over each edge's carriers at 300 K", "program": "The DFT code and BoltzTraP2 26.3.1", "known_error": "In our tests against HSE06 with spin–orbit coupling, r²SCAN's mean masses were 8% off for the electrons of 12 semiconductors and 13% off for the holes of nine, which were mostly too light."}, "notes": ["The distance to the next band is the least at one k-point, among the states within 0.1 eV of the edge.", "Spin–orbit coupling splits a degenerate valence top, and in our tests on nine cubic crystals made the holes' density-of-states mass 1.8 times lighter."], "caution": "The crystal's structure or ground state is in some doubt; see the notes after the results.", "values": {"electron_mass_mₑ": 0.1, "electron_density_of_states_mass_mₑ": 0.096, "effective_density_of_conduction_states_at_300_K_per_cm3": 7.5e+17, "conduction_bottom_at": "Γ", "distance_to_the_next_conduction_band_eV": "over 5", "hole_mass_mₑ": 0.75, "hole_density_of_states_mass_mₑ": 2.1, "effective_density_of_valence_states_at_300_K_per_cm3": 7.5e+19, "valence_top_at": "Γ", "distance_to_the_next_valence_band_eV": 0.0}, "measured": ["Measured on CdSe (F-43m): electron mass 0.119 m_e (film, doped, 10.5 nm, 4.2 K, cyclotron resonance).", "Measured on CdSe (P63mc): hole mass 0.6 m_e.", "Measured on CdSe (P63mc): hole mass 0.6 m_e (density-of-states)."], "structure": {"cell": {"a": 6.102}, "sites": [["Cd", "4a", 0, 0, 0], ["Se", "4c", 0.25, 0.25, 0.25]], "relaxed_in": "r²SCAN+rVV10", "starting_structure": "a calculated one from the Materials Project"}, "ground_state": {"method": "r²SCAN+rVV10", "program": "dft", "energy_above_hull_meV_per_atom": 0, "magnetic_order": "none"}, "notes_on_the_results": {"notes": ["Electrons, whose edge lies at Γ: 0.10 mₑ in all directions. Their density-of-states mass, with all bands and valleys, is 0.096 mₑ. At the edge's own wavevector, the next band lies 5.44 eV higher. Among the states within 0.1 eV of the edge, that vertical distance falls to about 5.28 eV.", "Three bands meet at the valence top.", "The remaining notes are on the crystal's structure and ground state.", "At its size, the gap in r²SCAN+rVV10 is typically 20 to 40% too narrow, by our tests, and can be under half the real one."]}, "run_times": {"this_property": ["r²SCAN+rVV10 single point with band energies, 7 runs (2 atoms, 6×6×6 k-mesh): from 3 s (bands at 45 k-points) to 11 s (bands at 320 k-points) on 4 vCPUs, summing to 40 s.", "BoltzTraP2, band interpolation and Boltzmann transport (2 atoms, 4 bands, 428 irreducible k-points): 31 s on 4 vCPUs (AMD EPYC).", "Together these used 4.7 vCPU-minutes."]}}